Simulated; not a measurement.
{"formula": "CuSeO4", "space_group": "P-1", "property": "effective masses", "method": {"name": "r²SCAN without spin–orbit coupling or phonons, as the bare bands' conductivity masses, averaged over each edge's carriers at 300 K", "program": "The DFT code and BoltzTraP2 26.3.1"}, "notes": ["A carrier's mass is the harmonic mean over directions.", "The distance to the next band is the least at one k-point, among the states within 0.1 eV of the edge.", "The moments are held in their order, which a real crystal may have lost at 300 K. Another order, even of nearly the same energy, can halve or double a heavy mass.", "Values are capped at 50 mₑ. A heavier mass is only rough, and the interpolation's noise can make it far too light.", "The remaining notes are on the crystal's structure and ground state.", "r²SCAN binds monovalent Cu in oxides too weakly against divalent Cu and the metal, by about 0.1 eV for each Cu atom in our test against measurement. So it makes Cu₂O unstable against CuO and Cu, though the real one is stable.", "r²SCAN can choose the wrong magnetic order, or give one to a crystal that really has none."], "caution": "Some of these results are doubtful; see the notes after them.", "values": {"electron_mass_mₑ": 24, "electron_masses_by_direction_mₑ": {"at 7° from a": 12, "at 12° from c": 31, "at 13° from the normal to the ac plane": "over 50"}, "electron_density_of_states_mass_mₑ": 18, "effective_density_of_conduction_states_at_300_K_per_cm3": 1.9e+21, "distance_to_the_next_conduction_band_of_its_spin_eV": 0.0, "hole_mass_mₑ": 5.7, "hole_masses_by_direction_mₑ": {"at 26° from the normal to the bc plane": 3.4, "at 11° from [111]": 7.5, "at 18° from the normal to the ac plane": 11}, "hole_density_of_states_mass_mₑ": 4.6, "effective_density_of_valence_states_at_300_K_per_cm3": 2.4e+20, "distance_to_the_next_valence_band_of_its_spin_eV": 0.02}, "structure": {"cell": {"a": 4.811, "b": 5.054, "c": 7.411, "alpha": 70.84, "beta": 85.52, "gamma": 76.93}, "sites": [["Cu", "1a", 0, 0, 0], ["Cu", "1f", 0.5, 0, 0.5], ["Se", "2i", 0.0779, 0.6103, 0.7302], ["O", "2i", 0.1706, 0.2562, 0.7852], ["O", "2i", 0.1859, 0.6977, 0.9051], ["O", "2i", 0.2422, 0.7456, 0.5282], ["O", "2i", 0.2711, 0.2866, 0.295]], "relaxed_in": "r²SCAN", "starting_structure": "a calculated one from the Alexandria database"}, "ground_state": {"method": "r²SCAN", "program": "dft", "energy_above_hull_meV_per_atom": 21, "magnetic_order": "antiferromagnetic"}, "notes_on_the_results": {"notes": ["Electrons: 12.5 mₑ at 7° from a, 30.8 at 12° from c and 68 at 13° from the normal to the ac plane, with a harmonic mean of 23.5. Their density-of-states mass, with all bands and valleys, is 18.0 mₑ. At the edge's own wavevector, the next band of its spin lies 0.10 eV higher. Among the states within 0.1 eV of the edge, that vertical distance falls to zero.", "The gap of these bands, 1.72 eV, is well under HSE06's, 4.07, but HSE06 can overstate the gaps of such compounds, so either may be the nearer.", "The magnetic cell is twice as large as the crystal's primitive cell. That folds the bands, so the next band can be the same one, brought from another wavevector.", "The remaining notes are on the crystal's structure and ground state.", "The crystal lies 21 meV per atom above another structure of this formula, one from the Materials Project in space group Pnma.", "Without a U, the gap in r²SCAN of a compound with moments on an open d shell can be several times too narrow."], "on_the_method": {"known_error": "We have no test on magnets or on bands as narrow as its electrons' and holes', whose masses depend strongly on the functional, and whose real carriers often hop as small polarons."}}, "run_times": {"this_property": ["r²SCAN single point with band energies, 5 runs (24 atoms, 135 k-points, spin-polarised): from 20 s (bands at 1 k-point) to 2.1 min (bands at 320 k-points) on 16 vCPUs, summing to 4.9 min.", "BoltzTraP2, band interpolation and Boltzmann transport (24 atoms, 8 bands, 351 irreducible k-points): 4 s on 4 vCPUs (Intel Xeon).", "Together these used 78 vCPU-minutes."]}}